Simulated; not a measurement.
{"formula": "Ca5In2Sb", "space_group": "I4/mcm", "property": "magnetic ground state among collinear orders", "method": {"name": "r²SCAN", "program": "dft", "known_error": "On metals with no moment on V to Ni or in an f shell in our tests, it told rightly whether a magnet has a net moment or is an antiferromagnet in 4 of 7, gave moments to 7 of 18 that have no magnetic order, and made weak magnets' moments several times too large. Its competing phases and elements may have used any of our builds. Put on one zero, their energies agreed within 0.13 meV per atom in nine of ten, but about one magnetic run in fifty ended in another state."}, "notes": ["The moments are spins alone, and a site's is that within a sphere whose radius is about 0.4 of its atom's shortest bond.", "A label such as Ca1 counts that element's sites, in the structure's order.", "The values with spin–orbit coupling rest on a further run, with no atom moved and the spins started along c. All the others leave it out."], "caution": "Some of these results are doubtful; see the notes after them.", "structure": {"cell": {"a": 8.382, "c": 14.459}, "sites": [["Ca", "4c", 0, 0, 0], ["Ca", "16l", 0.1705, 0.6705, 0.1443], ["In", "8h", 0.3769, 0.8769, 0], ["Sb", "4a", 0, 0, 0.25]], "relaxed_in": "r²SCAN", "starting_structure": "a calculated one from the Alexandria database"}, "values": {"magnetic_order": "ferromagnetic", "kind_of_order_is_decided_in_this_method": true, "net_moment_μB_per_formula_unit": 0.58, "magnetisation_T": 0.027, "site_moments_μB": {"Ca1": 0.05, "In": 0.09, "Sb": 0.03}, "spin_polarisation_at_fermi_level_percent": -26, "with_spin_orbit": {"net_spin_moment_μB_per_formula_unit": 0.54}, "without_it_on_the_same_k_points": {"net_spin_moment_μB_per_formula_unit": 0.6}, "list_of_orders": [{"order": "parallel spins", "energy_meV_per_magnetic_atom": 0}, {"order": "no moments", "energy_meV_per_magnetic_atom": 20}]}, "ground_state": {"method": "r²SCAN", "program": "dft", "energy_above_hull_meV_per_atom": 59}, "notes_on_the_results": {"notes": ["By their coarse meshes of k-points, the list's energies can be several meV off.", "The polarisation is averaged over about 0.1 eV, and is negative since it favours the minority spin.", "DFT often gives a metal weak moments that the real one lacks, so this one's may not be real.", "This is the lowest state found from seven collinear starts. The list's distances and energies, per magnetic atom, are from rougher runs with fewer k-points, on the structure relaxed from parallel spins. With the full k-points, and relaxed only where that promised a gain, the best other state lies 17.2 meV per magnetic atom higher. The atoms that count as magnetic here are 1/5 of the Ca and all of the In."]}}